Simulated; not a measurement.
{"formula": "ScTi2Zn2", "space_group": "C2/m", "property": "Bader charges", "method": {"name": "r²SCAN, with Bader's analysis of the density", "program": "our DFT code", "known_error": "In our tests on over 100 crystals, our DFT code's and VASP's mean charges of an element differed by 0.01 e in the median, and by about 0.3 e at most, in perchlorates, where our DFT code's match a calculation with all the electrons."}, "notes": ["Sites are numbered by element in the order of the structure's list, and are given only where an element's atoms differ by 0.05 e or more.", "A Bader charge is not an oxidation state: in a salt it's usually smaller, and in an alloy it also counts how the atoms share the space.", "Our own script averages the atoms' charges, and gives any maximum of the density on a bond between two like atoms of a non-metal or metalloid to those atoms.", "Electrons between the atoms, as in an electride, count as an atom's unless the density has a maximum there.", "The remaining notes are on the crystal's structure and ground state.", "A non-collinear magnetic order, of which none was calculated, may be lower.", "r²SCAN can give a metal moments that are too large, or that the real one lacks, and can choose the wrong order."], "caution": "The crystal's structure or ground state is in some doubt; see the notes after the results.", "structure": {"cell": {"a": 24.01, "b": 3.075, "c": 4.582, "beta": 91.42}, "sites": [["Sc", "4i", 0.1534, 0, 0.2374], ["Ti", "4i", 0.0416, 0, 0.7201], ["Ti", "4i", 0.2337, 0, 0.7478], ["Zn", "4i", 0.3662, 0, 0.2642], ["Zn", "4i", 0.4469, 0, 0.7791]], "relaxed_in": "r²SCAN", "starting_structure": "a calculated one from the Alexandria database"}, "values": {"mean_charges_e": {"Sc": 1.34, "Ti": 0.51, "Zn": -1.18}, "charges_of_unlike_sites_e": {"Ti1": 1.06, "Ti2": -0.04, "Zn1": -1.31, "Zn2": -1.05}, "mean_basin_volumes_Å3": {"Sc": 12.1, "Ti": 15.7, "Zn": 20.5}}, "ground_state": {"method": "r²SCAN", "program": "our DFT code", "energy_above_hull_meV_per_atom": 58, "magnetic_order": "antiferromagnetic"}, "notes_on_the_results": {"notes": ["The remaining notes are on the crystal's structure and ground state.", "The crystal's relaxation began in space group Cmcm with 10 atoms in the primitive cell, and didn't keep that symmetry.", "Against the structure on which the magnetic orders were first compared, the lowest one's relaxation strains the crystal by up to 2.1% and shifts atoms by up to 0.17 Å."]}, "run_times": {"this_property": ["Our DFT code, r²SCAN single point with Bader charges (20 atoms, 300 k-points, spin-polarised): 86 s on 16 vCPUs (AMD EPYC)."]}}